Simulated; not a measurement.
{"formula": "KTl2VCl6", "space_group": "R-3", "property": "magnetic ground state among collinear orders", "method": {"name": "r²SCAN+U+rVV10 (U = 1 eV on V)", "program": "dft", "known_error": "On oxides and halides with a U in our tests, it told rightly whether a magnet has a net moment or is an antiferromagnet in 158 of 184, missed measured ordered moments by 0.3 μB on average, and gave an order to 10 of 11 that really have none. Its competing phases and elements may have used any of our builds. Put on one zero, their energies agreed within 0.13 meV per atom in nine of ten, but about one magnetic run in fifty ended in another state."}, "notes": ["The moments are spins alone, and a site's is that within a sphere whose radius is about 0.4 of its atom's shortest bond.", "The values with spin–orbit coupling rest on a further run, with no atom moved and the spins started along c. All the others leave it out.", "In our tests on five chlorides and bromides, the gap in r²SCAN with a U was up to 1.5 eV too narrow."], "caution": "Some of these results are doubtful; see the notes after them.", "structure": {"cell": {"a": 7.691, "c": 16.364}, "sites": [["K", "3a", 0, 0, 0], ["Tl", "6c", 0, 0, 0.2582], ["V", "3b", 0, 0, 0.5], ["Cl", "18f", 0.052, 0.2762, 0.584]], "relaxed_in": "r²SCAN+U+rVV10 (U = 1 eV on V)", "starting_structure": "a calculated one from the Alexandria database"}, "values": {"magnetic_order": "ferromagnetic", "kind_of_order_is_decided_in_this_method": false, "net_moment_μB_per_formula_unit": 2.0, "magnetisation_T": 0.083, "site_moments_μB": {"V": 1.75}, "with_spin_orbit": {"sizes_of_spin_moments_μB": {"V": 1.75}, "net_spin_moment_μB_per_formula_unit": 2.0}, "without_it_on_the_same_k_points": {"sizes_of_spin_moments_μB": {"V": 1.75}, "net_spin_moment_μB_per_formula_unit": 2.0}, "list_of_orders": [{"order": "spins opposed in 2/3 of the V–V pairs at 7.03 Å", "energy_meV_per_magnetic_atom": -0.2}, {"order": "spins opposed in 1/3 of the V–V pairs at 7.03 Å", "energy_meV_per_magnetic_atom": -0.2}, {"order": "spins opposed in all of the V–V pairs at 7.03 Å", "energy_meV_per_magnetic_atom": 0.0}, {"order": "parallel spins", "energy_meV_per_magnetic_atom": 0}]}, "ground_state": {"method": "r²SCAN+U+rVV10", "program": "dft", "energy_above_hull_meV_per_atom": 20}, "notes_on_the_results": {"notes": ["By their coarse meshes of k-points, the list's energies can be several meV off.", "The magnetic order is undecided, since the lowest states are too close to rank with confidence. One of them has opposed spins and no net moment, and the values are for another. The spins lie 7.0 Å or more apart and hardly couple, so they would be paramagnetic at all but the lowest temperatures.", "No state is clearly lower than this one, of those found from five collinear starts. The list's distances and energies, per V, are from rougher runs with fewer k-points, on the structure relaxed from parallel spins. With the full k-points, and relaxed only where that promised a gain, the best other state lies 0.2 meV per V lower. That is so slight that parallel spins are shown by convention. The gap depends on the order: in r²SCAN+U+rVV10 and on the same k-points, another state, with opposed spins and no net moment, has a gap that is 0.12 eV wider. The list leaves out the state without moments, which lies at +1940.", "The electrons with a U may settle in several states, and this is the lowest that a search found in this cell."]}}